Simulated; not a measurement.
{"formula": "SrCu2Sn2", "space_group": "C2/m", "property": "surface energy and work function", "of": {"face": "(1 0 0)", "termination": "half a plane of Sr, with Sn at 1.57 Å beneath it as cut"}, "method": {"name": "r²SCAN on a slab", "program": "dft", "known_error": "In our r²SCAN tests, work functions were 0.2 eV too low on average and up to 0.7 (37 faces of 16 crystals), and five elements' mean surface energies within 21% of measurement; compounds' are untested."}, "notes": ["The surface stress is rough: in our test on one face of a metal, it went from 0.8 to 1.9 N/m with the mesh and the thickness.", "The cut leaves half of one plane on each side, and a face that ends in a whole plane can have very different values.", "The cut breaks 19.2 Sr–Sn (3.50 to 3.71 Å), 14.4 Sr–Cu (3.19 to 3.36 Å) and 4.8 Sn–Sn (3.16 Å) bonds per nm², for the two new faces together.", "The slab is bare and stoichiometric. A learned potential (PET-OMat) chose its cut and starting positions, from which r²SCAN relaxed it. A reconstruction may have been missed, and no other thickness was tried.", "The values leave out spin–orbit coupling."], "caution": "The crystal's structure or ground state is in some doubt; see the notes after the results.", "structure": {"cell": {"a": 11.261, "b": 4.305, "c": 4.846, "beta": 107.93}, "sites": [["Sr", "2a", 0, 0, 0], ["Cu", "4i", 0.2592, 0, 0.862], ["Sn", "4i", 0.3533, 0, 0.4262]], "relaxed_in": "r²SCAN", "starting_structure": "a calculated one from the Materials Project", "slab": {"atoms": 30, "thickness_A": 16.1, "surface_cell": {"a": 6.48, "b": 6.48, "gamma": 83.2}}}, "values": {"surface_energy_J_per_m2": 0.8, "work_function_eV": 1.89, "tensile_surface_stress_averaged_over_directions_N_per_m": -0.2, "outer_atoms_move_out_from_slab_middle_A": {"Sr": -0.38}}, "ground_state": {"method": "r²SCAN", "program": "dft", "energy_above_hull_meV_per_atom": 0, "magnetic_order": "none"}, "notes_on_the_results": {"notes": ["Another cut of this face gives 0.8 J/m², as the mean of its two sides.", "The remaining notes are on the crystal's structure and ground state.", "Learned potentials relaxed some other structures of this formula and put them higher, and DFT didn't calculate them, so one may still be lower."]}, "run_times": {"this_property": ["The learned potential PET-OMat, first guess at the structure, which DFT may not use (5 atoms): 8 s on 4 vCPUs (Intel Xeon).", "The learned potential PET-OMat, screening and relaxations of candidate slabs, 3 runs (at most 112 atoms): from 32 s (1 face) to 1.9 min (12 faces) on 16 vCPUs, summing to 3.0 min.", "r²SCAN relaxation in a fixed cell, 4 runs (cell with vacuum): from 25 s (15 atoms, 81 k-points, 5 steps) to 67 s (30 atoms, 36 k-points, 4 steps) on 16 vCPUs (AMD EPYC), summing to 2.8 min.", "r²SCAN single point, 2 runs (30 atoms, cell with vacuum): 5 s (81 k-points) and 5 s (78 k-points) on one H100 GPU.", "r²SCAN single point, 2 runs: 87 s (10 atoms, 1,053 k-points) and 2.5 min (5 atoms, 1,872 k-points) on 4 vCPUs (Intel Xeon).", "r²SCAN single point, 4 runs: from 18 s (5 atoms, 2,028 k-points) to 48 s (15 atoms, 156 k-points, cell with vacuum) on 16 vCPUs (AMD EPYC), summing to 1.8 min.", "Together these used 2.3 vCPU-hours and 9 s of an H100.", "These runs were for 4 cuts of its faces together."]}}